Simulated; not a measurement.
{"formula": "BaAg(SO4)2", "space_group": "P-1", "property": "relaxed structure and formation energy", "method": {"name": "r²SCAN", "program": "dft", "known_error": "On oxides and halides in our tests, it missed measured formation enthalpies by 0.07 eV per atom and volumes by 1% on average. Its competing phases and elements may have used any of our builds. Put on one zero, their energies agreed within 0.13 meV per atom in nine of ten, but about one magnetic run in fifty ended in another state."}, "notes": ["A learned potential took the relaxation's first steps, and DFT finished it. No distortion of lower symmetry was looked for, except any that an order of spins or orbitals brings, so the crystal may be unstable against one.", "The hull is built from a list of measured and predicted phases of these elements, in the same method. Most of those were relaxed by a learned potential and then loosely by DFT, which in a few left the potential's cell as it was.", "In our tests the cohesive energies of 22 transition metals missed by 0.4 eV per atom on average, and a compound carries its elements' errors in proportion.", "A label such as O1 counts that element's sites, in the structure's order.", "Our list of phases has no other structure of this formula, so none was compared.", "Its gap is called direct or indirect in the zone of the magnetic cell, which is twice as large as the crystal's primitive cell and folds its bands.", "r²SCAN can choose the wrong magnetic order, or give one to a crystal that really has none."], "caution": "Some of these results are doubtful; see the notes after them.", "structure": {"cell": {"a": 4.922, "b": 5.02, "c": 7.963, "alpha": 87.28, "beta": 72.91, "gamma": 61.12}, "sites": [["Ag", "1a", 0, 0, 0], ["Ba", "1g", 0, 0.5, 0.5], ["S", "2i", 0.4781, 0.7736, 0.2454], ["O", "2i", 0.1926, 0.2509, 0.815], ["O", "2i", 0.2431, 0.0442, 0.179], ["O", "2i", 0.3629, 0.8302, 0.4418], ["O", "2i", 0.4929, 0.4916, 0.1918]], "relaxed_in": "r²SCAN", "before_relaxation": {"source": "a calculated one from the Alexandria database", "space_group": "R-3", "cell": {"a": 5.087, "c": 23.015}, "sites": [["Ag", "3a", 0, 0, 0], ["Ba", "3b", 0, 0, 0.5], ["S", "6c", 0, 0, 0.2517], ["O", "6c", 0, 0, 0.1865], ["O", "18f", 0.0143, 0.2857, 0.2718]]}}, "values": {"formation_energy_eV_per_atom": -1.708, "energy_above_hull_meV_per_atom": 25, "cohesive_energy_eV_per_atom": 4.5, "band_gap_eV": 0.8, "gap_is_direct": false, "least_direct_gap_eV": 0.86, "density_g_per_cm3": 4.44, "volume_Å3_per_atom": 13.64, "magnetic_order": "antiferromagnetic", "kind_of_order_is_decided_in_this_method": true, "net_moment_μB_per_formula_unit": 0.0, "dimensions_of_bonding": 3, "is_polar": false, "nearest_neighbours_Å": {"S–O": 1.46, "Ag–O": 2.19, "Ba–O": 2.88}, "neighbours": {"Ag": "6 O (4 at 2.19 and 2 at 2.61 Å) [AgO₆ octahedron, uneven bonds, angles 84 to 96°]", "Ba": "12 O at 2.88 to 3.05 Å [distorted BaO₁₂ cuboctahedron]", "S": "4 O (1 at 1.46, 2 at 1.49 and 1 at 1.50 Å)", "O1 and O2": "1 S at 1.49 to 1.50 Å, 1 Ag at 2.19 Å (S–O–Ag 122 to 131°) and 1 Ba at 2.95 to 3.05 Å", "O3": "1 S at 1.49 Å and 3 Ba (1 at 2.91, 1 at 2.92 and 1 at 2.93 Å)", "O4": "1 S at 1.46 Å, 1 Ag at 2.61 Å and 1 Ba at 2.88 Å"}, "shortest_distances_of_other_pairs_Å": {"Ba–S": 3.4}, "lowest_mixture_of_other_formulas": [{"formula": "BaSO4", "space_group": "Pnma", "share_of_atoms": 0.5, "formation_energy_eV_per_atom": -2.453, "structure_is_from": "the Materials Project"}, {"formula": "AgSO4", "space_group": "C2/c", "share_of_atoms": 0.5, "formation_energy_eV_per_atom": -1.013, "structure_is_from": "the Materials Project"}], "energy_above_that_mixture_meV_per_atom": 25}, "notes_on_the_results": {"notes": ["The crystal's relaxation began in space group R-3 with 12 atoms in the primitive cell, and didn't keep that symmetry.", "Through its 6 O, Ag shares corners with 6 Ba and 6 S. Through its 12 O, Ba shares edges with 6 Ba and 6 S, and corners with 6 Ag. Through its 4 O, S shares edges with 3 Ba, and corners with 3 Ag.", "The formation energy is relative to fcc Ag, bcc Ba, orthorhombic S₈ and O₂ molecules.", "The starting structure's symmetry leaves electrons in a partly filled degenerate level, so strains that split it were tried too, and led to this state.", "Without a U, the gap in r²SCAN of a compound with moments on an open d shell can be several times too narrow."]}, "run_times": {"relaxation_and_ground_state": ["The learned potential PET-MAD, first guess at the structure, which DFT may not use (12 atoms): 14 s on 4 vCPUs (AMD EPYC).", "r²SCAN single point, 7 runs (12 atoms): from 6 s (108 k-points, light settings) to 17 s (200 k-points, spin-polarised, light settings) on 4 vCPUs (AMD EPYC), summing to 78 s.", "r²SCAN single point, 19 runs (spin-polarised): from 6 s (12 atoms, 90 k-points, light settings) to 44 s (48 atoms, 64 k-points, light settings) on 16 vCPUs (AMD EPYC), summing to 4.0 min.", "r²SCAN relaxation, 2 runs (12 atoms, 256 k-points, spin-polarised): 14 s (5 steps) and 59 s (13 steps) on 16 vCPUs (AMD EPYC).", "r²SCAN single point with band energies, 3 runs (24 atoms, 128 k-points, spin-polarised): from 28 s (bands at 30 k-points) to 52 s (bands at 238 k-points) on 16 vCPUs (AMD EPYC), summing to 2.0 min.", "Together these used 2.1 vCPU-hours."]}}